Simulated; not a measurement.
{"formula": "Dy2Mo3O10(SeO3)2·H2O", "space_group": "P2_1/m", "property": "refractive index and optical absorption", "method": {"name": "r²SCAN by independent particles, moved to HSE06's gap, without excitons, local fields, phonons or spin–orbit coupling", "program": "our DFT code", "known_error": "We have no test with 4f electrons held in the core, and in our tests on 54 other crystals with direct gaps over 1.2 eV, it missed the refractive index measured below the gap by 3% on average."}, "notes": ["The 4f electrons of Dy are held in the core, so every transition from or to them is missing, and the real crystal can absorb light below these onsets.", "The onsets share the error of HSE06's gap. In our tests on 25 oxides of early transition metals to which it gave 2 to 4 eV, HSE06 missed the measured gap, mostly an edge of absorption, by 0.4 eV on average, and was usually too wide.", "Coordinates of k are in the reciprocal axes of the conventional cell.", "The remaining notes are on the crystal's structure and ground state.", "Dy is calculated as trivalent, with its 4f electrons held in the core, so their moment and levels are left out. Its PAW file is pslibrary's, regenerated with an added f projector that was set by agreement with VASP.", "The gap in r²SCAN is typically 20 to 30% too narrow, by our tests."], "structure": {"cell": {"a": 6.762, "b": 7.196, "c": 14.148, "beta": 99.56}, "sites": [["Dy", "2e", 0.1172, 0.25, 0.0393], ["Dy", "2e", 0.7531, 0.25, 0.6228], ["Mo", "2e", 0.6332, 0.25, 0.1674], ["Mo", "4f", 0.2889, 0.0042, 0.6372], ["H", "4f", 0.2518, 0.1434, 0.8549], ["Se", "2e", 0.2452, 0.25, 0.3089], ["Se", "2e", 0.708, 0.25, 0.8841], ["O", "2e", 0.201, 0.25, 0.8866], ["O", "2e", 0.3021, 0.25, 0.1975], ["O", "2e", 0.4061, 0.25, 0.6308], ["O", "2e", 0.4788, 0.25, 0.0561], ["O", "2e", 0.7309, 0.25, 0.3239], ["O", "2e", 0.786, 0.25, 0.7776], ["O", "2e", 0.8744, 0.25, 0.1386], ["O", "4f", 0.0472, 0.0732, 0.6445], ["O", "4f", 0.1506, 0.5736, 0.0551], ["O", "4f", 0.2656, 0.5659, 0.5187], ["O", "4f", 0.3826, 0.061, 0.3566], ["O", "4f", 0.3764, 0.5057, 0.7857]], "relaxed_in": "r²SCAN", "starting_structure": "a measured one from the Crystallography Open Database"}, "values": {"refractive_index_at_long_wavelengths": 2.07, "electronic_permittivity": 4.29, "refractive_index_at_589_nm": 2.14, "refractive_index_at_589_nm_by_polarisation": {"at 4° from a": 2.06, "along b": 2.17, "nearly perpendicular to the ab plane": 2.2}, "birefringence_at_long_wavelengths": 0.122, "birefringence_at_589_nm": 0.142, "abbe_number": null, "onset_of_direct_absorption_at_1_per_μm_eV": 3.5, "onset_above_band_gap_eV": 0.99, "onset_of_direct_absorption_at_10_per_μm_eV": 4.21, "direct_absorption_at_589_nm_per_μm": 0, "efficiency_of_an_ideal_solar_cell_0.5_μm_thick_by_direct_absorption_percent": 1.8}, "ground_state": {"method": "r²SCAN", "program": "our DFT code", "energy_above_hull_meV_per_atom": 0, "magnetic_order_without_4f_moments": "none"}, "notes_on_the_results": {"notes": ["Every transition is moved up by 0.91 eV, which makes the least direct gap 2.69 eV, as in HSE06. The band gap in HSE06 is 2.51 eV, and without phonons nothing is absorbed between the two.", "The transition across r²SCAN's least direct gap, at a point near k = (0.5, 0.43, −0.05), is forbidden or nearly so: its Kane energy 2|p|²/m is under 0.01 eV. The first transition at that point whose mean Kane energy is 1 eV or more lies 2.11 eV higher.", "Direct absorption that is under 1 per μm, but can still matter in a thick piece, begins at the least direct gap of 2.69 eV.", "Some polarisation reaches 1 per μm at 3.47 eV, and at 3.72 eV all of them do, a spread of 0.25 eV. The first polarisation lies at 27° from c and the last nearly perpendicular to the bc plane, 70° apart.", "Up to 10 eV, the mean ε₂, smoothed by 0.1 eV, has a peak of 4.9 at 6.1 eV.", "The mean index rises by 0.0593 from 656 to 486 nm, for an Abbe number of 19.3, which doesn't count, since the crystal absorbs at or near those wavelengths.", "Sunlight (AM1.5G) offers 6.0 mA/cm² above the band gap of 2.51 eV, of which a film 500 nm thick on a mirror, with no reflection at its front, absorbs 0.9 by direct transitions. With only the radiative loss of a perfect absorber with that gap, a film's efficiency would be 1.8%."]}, "run_times": {"this_property": ["Our DFT code, HSE06 single point with band energies (52 atoms, 18 k-points, bands at 7 k-points): 10 min on 32 vCPUs (AMD EPYC).", "Our DFT code, r²SCAN single point with independent-particle optics (52 atoms, 24 k-points, 398 bands, k·p interpolation between the k-points): 96 s on 16 vCPUs (AMD EPYC).", "Our DFT code, r²SCAN single point with independent-particle optics (52 atoms, 24 k-points, 1 k-point for the optics, 122 empty bands): 44 s on 16 vCPUs (AMD EPYC).", "Together these used 6.1 vCPU-hours."]}}